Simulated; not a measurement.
{"formula": "NaPbTi2O6", "space_group": "C2/c", "property": "Bader charges", "method": {"name": "r²SCAN, with Bader's analysis of the density", "program": "our DFT code", "known_error": "In our tests on over 100 crystals, our DFT code's and VASP's mean charges of an element differed by 0.01 e in the median, and by about 0.3 e at most, in perchlorates, where our DFT code's match a calculation with all the electrons."}, "notes": ["Sites are numbered by element in the order of the structure's list, and are given only where an element's atoms differ by 0.05 e or more.", "A Bader charge is not an oxidation state: in a salt it's usually smaller, and in an alloy it also counts how the atoms share the space.", "Our own script averages the atoms' charges, and gives any maximum of the density on a bond between two like atoms of a non-metal or metalloid to those atoms.", "Electrons between the atoms, as in an electride, count as an atom's unless the density has a maximum there.", "The values leave out spin–orbit coupling."], "caution": "The crystal's structure or ground state is in some doubt; see the notes after the results.", "structure": {"cell": {"a": 10.534, "b": 9.859, "c": 6.214, "beta": 111.44}, "sites": [["Na", "4e", 0, 0.2309, 0.25], ["Pb", "4e", 0, 0.5996, 0.25], ["Ti", "8f", 0.1931, 0.0828, 0.7286], ["O", "8f", 0.1186, 0.4182, 0.1487], ["O", "8f", 0.1332, 0.2496, 0.656], ["O", "8f", 0.1379, 0.0123, 0.9551]], "relaxed_in": "r²SCAN", "starting_structure": "a calculated one from the Alexandria database"}, "values": {"mean_charges_e": {"Na": 0.9, "Pb": 1.78, "Ti": 2.24, "O": -1.19}, "charges_of_unlike_sites_e": {"O1": -1.18, "O2": -1.17, "O3": -1.23}, "mean_basin_volumes_Å3": {"Na": 9.4, "Pb": 17.5, "Ti": 8.5, "O": 17.7}}, "ground_state": {"method": "r²SCAN", "program": "our DFT code", "energy_above_hull_meV_per_atom": 114, "magnetic_order": "none"}, "notes_on_the_results": {"notes": ["The remaining notes are on the crystal's structure and ground state.", "The ground state's bands, in r²SCAN, touch or overlap only slightly, and that functional can close a real gap."]}, "run_times": {"this_property": ["Our DFT code, r²SCAN single point with Bader charges (20 atoms, 288 k-points): 26 s on 16 vCPUs (Intel Xeon)."]}}